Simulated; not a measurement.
{"material": "amorphous Ta₆₁W₃₉ oxide", "family": "optical oxide films and glasses", "design": {"base": "Ta", "second": "W", "second_percent": 39, "third": null, "third_percent": 0, "fourth": null, "fourth_percent": 0}, "nominal_atomic_percent": {"O": 72.94, "Ta": 16.51, "W": 10.55}, "method": "One cell of this glass, which learned potentials quenched from the melt and DFT then relaxed. One cell's values scatter about the glass's. Springs kept the hot anions from pairing. So fast a quench leaves more disorder than a real glass has, and the composition may really crystallise or unmix. VASP then calculated the cells in r²SCAN+rVV10 at one k-point, without spin. A cell counts as relaxed if no force is over 0.15 eV/Å. A learned potential proposes how the ions follow a strain or a field, and directions in which it slides are pinned. That can leave one cell's modulus a fifth too high. The moduli are Voigt's averages, an upper bound. Neighbours are counted within 1.32 times the cation's usual distance to its three nearest anions, and their means are over the cations. The mean bond length averages each kind of bond's median. The formation energy is from the elements' crystals and molecules, whose runs had their own cutoff and k-meshes, with no correction. The electrons' responses are plain r²SCAN's. The spectrum is of independent electrons on a finer mesh, with the empty bands raised by HSE06's shift. Tauc's line is fitted where α is 30,000 to 200,000 per cm, and no gap is given where it ends well below the cells' lowest transitions. The index is at 633 nm, from ε∞ in a finite field, with that spectrum's dispersion.", "check_against_measurements": {"summary": "Against measurements on dense films and bulk glasses of oxides and oxynitrides, this method's mean error, and its root-mean-square error in a change, were: density 1% low and 5% (45 cases); Young's modulus 18% low and 21% (29 cases); index 1% high and 3% (34 cases); dielectric constant κ 3% low and 37% (76 cases); Tauc gap 13% low and 23% (31 cases, and 1 with no value). Over amorphous materials of all sorts, they were 1% high and 2% for 50 bond lengths, and 1% high and 13% for 53 coordination numbers. No formation energy or thermal conductivity was compared.", "properties": {"density": {"bar": "met", "least_change_taken_as_resolved": "12%"}, "Young's modulus": {"bar": "missed, with an error in a change of 21% (23% among films), against a bar of 11% and 64% for predicting no change", "least_change_taken_as_resolved": "26%"}, "refractive index": {"bar": "missed, with an error in a change of 4.1% among films, against a bar of 3.5% and 19% for predicting no change", "least_change_taken_as_resolved": "7%"}, "dielectric constant κ": {"bar": "missed, with an error in a change of 37% (45% among films), against a bar of 15% and 90% for predicting no change", "least_change_taken_as_resolved": "57%"}, "Tauc gap": {"bar": "missed, with an error in a change of 23%, against a bar of 9% and 39% for predicting no change", "least_change_taken_as_resolved": "26%"}, "mean bond length": {"bar": "missed, with an error in a change of 2.7% among films, against a bar of 2% and 22% for predicting no change", "least_change_taken_as_resolved": "4%"}, "mean coordination number": {"bar": "missed, with an error in a change of 13% (15% among films), against a bar of 10% and 69% for predicting no change", "least_change_taken_as_resolved": "17%"}}}, "atoms_in_the_cell": {"O": 70, "Ta": 16, "W": 10}, "density_g_per_cm3": 6.634, "youngs_modulus_gpa": 58.007, "mean_coordination": 5.346, "mean_bond_length_angstrom": 1.925, "formation_energy_ev_per_atom": -2.663, "static_dielectric_constant": 16.774, "refractive_index": 2.02, "tauc_gap_ev": 3.972, "bulk_modulus_gpa": 39.068, "shear_modulus_gpa": 23.156, "electronic_dielectric_constant": 3.88, "hse06_gap_between_levels_at_gamma_ev": 3.692, "failures": [], "structure_from_the_learned_potential": {"cubic_cell_side_angstrom": 11.756, "positions_angstrom": {"O": [[11.041, 7.074, 9.336], [1.361, 8.232, 6.302], [4.17, 2.698, 11.164], [3.075, 0.591, 1.495], [4.669, 7.553, 6.617], [8.641, 2.204, 11.188], [11.249, 7.201, 4.369], [6.574, 5.36, 3.828], [5.627, 4.999, 6.265], [8.843, 8.739, 0.439], [10.97, 1.422, 9.558], [3.067, 1.034, 4.175], [8.18, 3.579, 6.485], [0.746, 7.273, 11.579], [5.639, 8.897, 1.394], [8.752, 9.853, 7.841], [9.36, 5.619, 5.578], [7.421, 7.505, 5.72], [9.154, 5.753, 10.772], [4.162, 10.419, 3.425], [7.336, 2.807, 8.936], [6.95, 9.864, 3.739], [1.465, 2.819, 8.722], [4.355, 10.702, 11.704], [8.428, 7.661, 9.119], [4.983, 4.14, 1.843], [10.234, 7.723, 6.757], [9.903, 3.652, 8.433], [3.294, 8.314, 11.734], [6.426, 4.745, 11.098], [10.201, 9.623, 10.155], [9.791, 0.579, 4.291], [3.712, 5.484, 11.43], [1.222, 9.998, 11.05], [5.447, 2.47, 6.814], [8.877, 11.621, 0.417], [0.075, 5.33, 6.652], [4.019, 0.292, 9.5], [9.002, 7.584, 3.194], [8.852, 1.208, 7.342], [11.587, 9.718, 7.755], [2.106, 9.843, 1.979], [4.96, 2.852, 4.282], [6.852, 5.402, 8.537], [7.669, 2.619, 4.254], [1.934, 0.965, 10.777], [1.228, 0.185, 7.785], [7.703, 0.313, 2.597], [0.695, 0.346, 2.768], [11.598, 8.817, 1.591], [1.626, 10.698, 4.938], [11.729, 4.693, 10.807], [10.477, 2.834, 5.633], [7.681, 0.097, 5.509], [4.736, 9.415, 9.321], [7.367, 2.993, 1.762], [6.835, 9.962, 10.85], [9.557, 10.098, 2.536], [3.043, 9.957, 7.474], [8.539, 0.093, 9.501], [10.375, 6.568, 1.047], [9.156, 9.561, 4.99], [5.001, 7.654, 3.856], [4.033, 0.366, 6.598], [2.028, 6.063, 4.685], [2.739, 2.91, 6.192], [6.126, 10.158, 6.926], [5.945, 1.014, 0.213], [6.261, 0.282, 8.451], [6.142, 7.389, 10.84]], "Ta": [[4.704, 10.881, 8.019], [3.887, 0.709, 11.318], [6.588, 3.811, 7.422], [9.221, 7.546, 5.183], [7.595, 1.347, 0.892], [7.622, 11.28, 7.43], [7.487, 6.352, 10.008], [1.421, 10.225, 6.701], [9.006, 2.05, 9.354], [8.62, 10.431, 10.827], [6.308, 3.684, 3.269], [5.697, 6.725, 5.499], [5.103, 9.014, 11.08], [10.182, 4.324, 6.685], [8.793, 1.795, 5.452], [10.17, 8.686, 8.461]], "W": [[11.006, 6.211, 10.955], [9.924, 8.197, 1.731], [1.607, 8.845, 0.468], [2.286, 11.558, 2.953], [5.409, 9.236, 3.103], [3.961, 1.902, 5.605], [4.848, 4.272, 0.035], [0.732, 6.726, 5.563], [8.662, 10.937, 3.797], [0.99, 1.28, 9.238]]}}, "structure_relaxed_by_dft": {"cubic_cell_side_angstrom": 11.358, "positions_angstrom": {"O": [[10.708, 6.686, 9.066], [1.678, 7.929, 5.346], [4.033, 2.613, 10.424], [3.146, 0.811, 1.541], [4.202, 7.115, 6.685], [8.605, 2.213, 10.913], [10.643, 7.295, 3.906], [6.092, 5.327, 3.658], [5.198, 4.658, 6.042], [8.877, 8.336, 0.366], [10.772, 1.352, 9.206], [2.569, 1.337, 4.091], [7.955, 3.731, 6.349], [0.856, 6.914, 11.215], [5.411, 8.879, 1.509], [8.374, 9.513, 7.575], [9.088, 5.297, 4.761], [6.906, 7.181, 5.647], [8.898, 5.379, 10.514], [4.091, 10.53, 3.566], [7.145, 2.776, 8.757], [6.736, 9.523, 3.848], [1.701, 2.585, 8.37], [4.155, 10.373, 11.204], [8.134, 7.48, 9.069], [4.634, 3.879, 1.759], [9.419, 6.7, 6.731], [9.726, 3.764, 8.164], [3.327, 7.886, 0.178], [6.287, 4.451, 10.803], [10.115, 9.343, 9.596], [9.671, 0.552, 4.263], [3.569, 5.352, 10.86], [1.321, 9.626, 10.615], [5.458, 2.127, 6.541], [8.78, 11.187, 0.459], [0.291, 5.338, 5.975], [3.188, 0.215, 9.075], [8.31, 7.283, 2.986], [8.621, 1.289, 7.187], [11.101, 8.856, 6.947], [2.233, 9.633, 1.954], [4.899, 2.462, 4.015], [6.464, 5.336, 8.274], [7.56, 2.706, 4.129], [1.714, 1.098, 10.769], [0.962, 11.317, 7.44], [7.524, 0.309, 2.602], [0.539, 0.465, 2.303], [0.047, 8.458, 1.654], [1.401, 10.446, 4.53], [0.126, 4.292, 10.558], [10.271, 2.96, 5.54], [7.513, 0.161, 5.406], [4.575, 8.934, 9.02], [7.214, 3.021, 1.672], [6.721, 9.594, 10.55], [9.349, 9.672, 2.565], [2.788, 9.358, 7.201], [8.27, 0.153, 9.226], [10.184, 6.148, 1.217], [8.934, 9.12, 4.981], [4.466, 7.622, 3.931], [3.581, 0.332, 6.398], [1.764, 5.868, 3.469], [2.881, 3.153, 6.072], [5.789, 9.955, 6.622], [5.784, 1.052, 0.247], [5.819, 0.155, 8.499], [6.029, 7.041, 10.843]], "Ta": [[4.338, 10.432, 7.788], [3.643, 0.773, 11.06], [6.336, 3.654, 7.246], [8.618, 7.138, 4.917], [7.457, 1.323, 0.896], [7.283, 11.012, 7.353], [7.226, 6.023, 9.835], [1.271, 9.803, 6.301], [8.942, 2.133, 9.08], [8.52, 10.024, 10.454], [6.097, 3.602, 3.138], [5.168, 6.444, 5.416], [5.008, 8.689, 10.803], [9.882, 4.605, 6.433], [8.696, 1.895, 5.323], [9.753, 8.17, 8.14]], "W": [[10.753, 5.815, 10.709], [9.701, 7.811, 1.849], [1.65, 8.522, 0.51], [2.051, 11.322, 2.885], [5.118, 9.151, 3.219], [3.79, 1.876, 5.427], [4.615, 4.088, 11.317], [0.774, 6.572, 4.675], [8.458, 10.563, 3.84], [1.227, 1.079, 8.97]]}}, "run_times": ["melt and quench on the learned potential PET-MAD-S 1.6 (with VASP's single points, to correct its pressure), 6 runs (96 to 100 atoms): 5,541 to 8,319 s each on 4 vCPUs (AMD EPYC, Intel Xeon).", "r²SCAN+rVV10 relaxation in VASP, 6 runs (96 to 100 atoms): 506 to 2,678 s each on 16 vCPUs (AMD EPYC).", "r²SCAN response to a field in VASP, 4 runs (96 to 100 atoms): 1,604 to 3,260 s each on 16 vCPUs (AMD EPYC, Intel Xeon).", "r²SCAN response to a field in VASP (again, by damped steps, as the Born charges had missed their sum rule), 2 runs (96 to 100 atoms): 3,127 to 8,946 s each on 16 vCPUs (AMD EPYC, Intel Xeon).", "r²SCAN+rVV10 force constants in VASP, 4 runs (96 to 100 atoms): 731 to 1,125 s each on 16 vCPUs (AMD EPYC, Intel Xeon).", "r²SCAN+rVV10 elastic constants in VASP, 5 runs (96 to 100 atoms): 639 to 2,250 s each on 16 vCPUs (AMD EPYC, Intel Xeon).", "HSE06 levels in VASP, 4 runs (96 to 100 atoms): 255 to 335 s each on 16 vCPUs (AMD EPYC, Intel Xeon).", "r²SCAN optical spectrum in VASP, 4 runs (96 to 100 atoms): 384 to 876 s each on 16 vCPUs (AMD EPYC, Intel Xeon).", "r²SCAN+rVV10 elastic constants in VASP, with no result: 1,208 s on 16 vCPUs (Intel Xeon)."]}